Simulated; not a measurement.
{"fragment": "Ti", "formula": "Ti", "covered_by": "C*, 15 in the cell, or 10.7 a nm²", "face": "Al₃Ti(110)", "about": "Part of a network of reactions for the thermal atomic layer deposition of Al3Ti on itself. The slab was cut from the crystal at rev-vdW-DF2's lattice (a = 3.833, c = 8.610 Å), and is 8.1 Å thick, with its lowest 57% of atoms held and Al outermost. In rev-vdW-DF2 it had the lowest surface energy of 23 endings of 9 low-index faces that aren't polar, each in its smallest cell, at chemical potentials midway between those of the film's equilibria with its two neighbouring solids. In rev-vdW-DF2's tests of this slab with Cl, CO and an adatom, a finer k-mesh than the energies' moved an energy of adsorption by up to 0.03 eV (1.9%), a wider cell (where the site was the same) by 0.007 eV (0.5%), and more held layers by 0.07 eV (4.5%), where the percentages are of those energies' mean size.", "method": "Plane-wave PAW DFT in our DFT code. rev-vdW-DF2 made the structures and vibrations, from starts that learned potentials proposed, and r²SCAN+rVV10, optB88-vdW and RPBE are single points on those structures. optB88-vdW is close kin to rev-vdW-DF2, so their agreement shows little. RPBE has no dispersion, so it binds large fragments too weakly, to the slab and to each other. A star marks what is adsorbed. Energies are electronic, with no zero-point energy unless they say so. PET-MAD ran with D3 dispersion. The slab is Al66Ti18, with its lowest 48 atoms held, in a cell of 1.40 nm² by 22.5 Å, with a dipole correction. Its k-mesh is 2×2 shifted for structures and 3×3 shifted for energies, which are extrapolated from a Gaussian smearing of 0.2 eV. Each energy had a search for lower electronic states. rev-vdW-DF2's also tested for a magnet, and the other methods have spin only where it found one. In a bond or a structure the slab's atoms are marked (s) and the layer's (l), and z is from the slab's highest atom under the layer alone. Atoms count as bonded within 1.22 times the sum of their covalent radii plus 0.1 Å, and hollows of different stacking aren't told apart. Wavenumbers are with the slab held still, so by the reduced mass the stretch of a bond to one of its atoms is too low, by up to about half where that atom is much the lighter. The layer is held still too, so the stretch of a heavy atom's bond to one of its light atoms can be several times too low. The layer's copies are spectators, and whatever the equation names is added to them. Every structure has that same count, which stay whole on the slab but are arranged anew, and its energy is taken against the layer alone, as its own search arranged it, which needn't be the lowest way. What is added can squeeze the spectators into the rest of a small cell, which can cost more than on a wide face at this coverage. Only a metal atom that is added, bare or in a complex, may bond to spectators, and not if one of its ligands is their like. Any other bond to one counts as another species, and so as another step. Whether such a layer would form, or last at a process's temperature, isn't tested here.", "the_layer_alone_in_rev-vdW-DF2": {"copies_by_their_bonds": {"C to 4 Al and 1 Ti": 6, "C to 3 Al and 1 Ti": 4, "C to 4 Al and 2 Ti": 3, "C to 5 Al and 1 Ti": 2}, "copies_under_a_slab_atom": 9, "it_rebuilds_the_face": "It moves atoms of the slab by up to about 1.7 Å."}, "known_errors": ["Against 9 binding energies of H, O and small molecules on Ru, Rh and Ir, derived from measurements, the mean absolute error was 0.33 eV (29% of the mean size) in rev-vdW-DF2, 0.49 (43%) in r²SCAN+rVV10, 0.33 (29%) in optB88-vdW and 0.29 (25%) in RPBE. In rev-vdW-DF2, all of them were too strong. RPBE's error is mostly that of NH₃ and two alkanes, which it binds too weakly or not at all. In rev-vdW-DF2, 7 differences between them of over 0.2 eV (0.61 on average) were 25% off, and 100% had the right sign. So rev-vdW-DF2 missed our pass mark (0.2 eV and 25%, with differences under 50% off and 85% right in sign). Trends between faces are barely tested. No measured case had a halogen, a precursor or a large ligand, or was on Mo or a compound.", "That check is of clean faces. Among spectators only two values were checked, water's binding among O on Ru and CO's barrier to burning among O on Rh (with 0.44 of a layer, against the measured 0.5), and the mean absolute error was 0.18 eV (20% of the mean size) in rev-vdW-DF2, 0.33 (37%) in r²SCAN+rVV10, 0.18 (21%) in optB88-vdW and 0.27 (30%) in RPBE. These are too few for a pass.", "A lower arrangement may exist. A fragment that is no step's reactant has seldom had such a start.", "Of 161 random states and tops on covered faces, a search twice as long from another seed found one lower by over 0.1 eV for 29 (18%), by 1.12 eV at most, and only a higher one for 25. It found one for 1 of the 2 that had none.", "In 14 random cases with no spin in the narrower cells, VASP's r²SCAN+rVV10 gave the saddles' heights over their two ends within 0.008 eV of this program's on average (1.0% of their mean size), and 0.04 eV at worst."], "search": "The learned potential PET-MAD relaxed 124 starts, and then 64 changes to the lowest. Some were set aside, as two spectators came within bonding distance (67 starts); one of the slab's atoms left its site (1 start). Another learned potential relaxed the lowest again. DFT relaxed 5 of the proposed structures.", "reaction": "Ti(solid) → Ti*", "its_energy_eV": {"covered": {"rev-vdW-DF2": -1.32, "r²SCAN+rVV10": -1.39, "optB88-vdW": -1.41, "RPBE": -1.51, "range": "0.19 eV, 13% of their mean size (0.09 eV without RPBE)", "signs": "agree"}, "clean": {"rev-vdW-DF2": 0.8, "r²SCAN+rVV10": 0.58, "optB88-vdW": 0.79, "RPBE": 0.67}}, "rise_from_the_clean_face_eV": {"rev-vdW-DF2": -2.12, "r²SCAN+rVV10": -1.97, "optB88-vdW": -2.2, "RPBE": -2.19, "range": "0.23 eV, 11% of their mean size (0.23 eV without RPBE)", "signs": "agree"}, "in_rev-vdW-DF2": {"bonded": "Ti to 5 Al and 1 Ti; Ti to a spectator's C (×3)", "bonded_on_the_clean_face": "Ti to 4 Al and 1 Ti", "bonds_to_the_slab_Å": {"Ti1–Al(s)": [2.6, 2.68, 2.73, 3.12, 3.14], "Ti1–Ti(s)": [2.85]}, "bader_charge_e": "not given, as its basins were doubtful", "work_function_eV": {"the_layer_alone": 4.18, "with_it": 4.03}, "wavenumbers_cm-1": "248 289 321", "to_the_nearest_spectators_Å": ["Ti1–C(l) 2.00", "Ti1–C(l) 2.03", "Ti1–C(l) 2.12"], "structure_Å": "Ti1 0.00 0.00 0.25; Ti(s) -1.94 1.03 -1.57; Al(s) 0.61 0.00 -2.28; Al(s) -2.72 -1.33 -0.53; Al(s) 2.67 -1.52 -0.41; Al(s) 0.22 -2.70 -0.01; Al(s) 1.43 2.19 -0.32; C(l) 1.78 0.25 -0.63; C(l) -0.88 -1.01 -1.27; C(l) -0.57 2.00 -0.17"}, "notes_on_the_results": {"doubts": ["Ti*, with the layer, moves an atom of the slab by about 2.09 Å, so it doesn't simply lie on the face as that was cut."]}, "run_times": ["a search for a fragment's layers with the learned potential PET-MAD (108 atoms): 3,898 s on 16 vCPUs (AMD EPYC).", "anneals by molecular dynamics, and relaxations with a learned potential, and not DFT (99 atoms): 114 s on one shared H100.", "relaxations with a learned potential, and not DFT, 2 runs (99 to 100 atoms): 2 to 3 s each on one shared H100.", "rev-vdW-DF2 relaxation of a slab in our DFT code, 10 runs (99 to 100 atoms): 74 to 407 s each on 16 vCPUs (AMD EPYC).", "rev-vdW-DF2 single point on a slab in our DFT code, with a search for lower electronic states, 4 runs (99 to 100 atoms): 23 to 779 s each on 16 vCPUs (AMD EPYC, Intel Xeon).", "a search for a fragment's poses with the learned potential PET-MAD (85 atoms): 118 s on 16 vCPUs (Intel Xeon).", "a search for a fragment's poses among spectators with the learned potential PET-MAD (100 atoms): 790 s on 16 vCPUs (AMD EPYC).", "r²SCAN+rVV10 single point on a slab in our DFT code, with a search for lower electronic states, 2 runs (99 to 100 atoms): 113 to 428 s each on 16 vCPUs (AMD EPYC, Intel Xeon).", "optB88-vdW single point on a slab in our DFT code, with a search for lower electronic states, 2 runs (99 to 100 atoms): 42 to 49 s each on 16 vCPUs (AMD EPYC).", "RPBE single point on a slab in our DFT code, with a search for lower electronic states, 2 runs (99 to 100 atoms): 32 to 72 s each on 16 vCPUs (Intel Xeon).", "rev-vdW-DF2 force constants of an adsorbate by finite differences in our DFT code (100 atoms): 70 s on 16 vCPUs (AMD EPYC)."]}